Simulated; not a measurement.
{"subject": "A step of wet etching: the Si–H bond of Si(GeH₃)₃–H, attacked in water by H₂O₂, as an oxidant, with 3 further water molecules", "context": "The cluster is a free molecule that stands for one site of SiGe, with no lattice to hold it. The etchant is met in peroxide baths. Clusters and etchants are crossed systematically, so this needn't be a workable etch, and one step's rate isn't a film's etch rate.", "cluster_smiles": "[GeH3][Si:1]([GeH3])([GeH3])[H:2]", "etchant_smiles": "[OH:3][OH:4]", "numbered_atoms": "1 is the centre, 2 leaves it, and 3 or an atom like it attacks, and parts from 4. Protons on N, O, S and halogens are free to move, so the names are of the starting forms.", "total_charge": 0, "method": {"search": "A learned potential (OrbMol-v2), with a correction for the solvent that we fitted to DFT, searched at random for the complexes, intermediates and saddles, with protons passing directly or by way of the other molecules. It kept only paths on which the named etchant breaks the named bond, though a water may bind the centre too, and which leave the cluster's other bonds whole. So an attack by another of the molecules, on another bond or on a capping group may be faster. Most of that search ran on a quicker network that we taught to copy the potential, which then refined the lowest. A further search sought only a 1,2-shift, in which the oxidant's O binds one end of the bond, and the other end moves on to it as the oxidant splits. All structures are closed shells, so no path by way of radicals, or of the solid's own electrons and holes, was searched.", "structures_and_vibrations": "B3LYP-D4 in PySCF, in a C-PCM continuum of water with SMD's radii (but at least 2 Å for metals), then converged the lowest candidates, followed each saddle downhill to both its ends by relaxations in short steps, and gave the vibrations, by differences of its forces. Its basis is def2-SVP on H to F, and def2-TZVP on heavier atoms without the main groups' f functions, with diffuse functions on N, chalcogens and halogens. Every structure, vibration and energy here is from DFT or beyond. ", "energies": "Final energies are single points by PySCF, in the def2-TZVPD basis with density fitting, in SMD's continuum of water at 25 °C, with SMD18's radii for Br and I and at least 2 Å for each metal. Elements past Kr have def2's scalar-relativistic core potentials, and there is no other relativity, no spin–orbit coupling and no counterpoise correction. The second continuum is C-PCM, with 1.2 times the van der Waals radii (1.32 Å for H, and at least 2.4 Å for metals) and no surface tensions. The values in a vacuum are on the same structures. There most ions with two or more negative charges don't bind their last electrons, which only the basis holds in. CCSD(T) is a composite estimate of its basis limit in a vacuum, with ωB97M-V's solvation energy added: Hartree–Fock in quadruple zeta, MP2's correlation extrapolated from triple and quadruple zeta (both by PySCF), and Psi4's DLPNO-CCSD(T) less its local MP2 in triple zeta, with its normal cut-offs, but for a tight one on pairs and looser ones on triples. The bases are jun-cc-pV(n+d)Z for H, B to F and Al to Cl, cc-pwCVnZ for the d block, and aug-cc-pwCVnZ less its highest diffuse shell for the heavier p block, with core potentials from Cu on. The d block's outer cores and the heavier p block's d shells are correlated, and other cores are frozen. On 14 small reactions of ours, the local approximation was 0.014 eV (0.6% of their mean size) from canonical CCSD(T) on average, and at most 0.04 eV (3%), and bound every complex a little too weakly.", "charges_and_bond_orders": "Charges, Wiberg's bond orders (both in intrinsic atomic orbitals) and frontier levels are ωB97M-V's in SMD. Atoms are numbered by their lines in that point's own structure, and angles are in degrees.", "free_energies": "A free energy adds to each method's energy the zero-point and thermal terms of a rigid rotor and harmonic oscillator, with Grimme's free-rotor entropy for soft modes, at 1 mol/L. Each state is the lowest arrangement that was found for it, with no symmetry number or entropy of conformers, so values are for one bond. Changes of conformer and of hydrogen bonds, the moves of protons away from an intermediate's centre or within the reactants' and products' complexes, and a metal's uptake of water are all taken to be fast.", "barriers_and_rates": "The barrier is the largest rise in free energy along the path, from the separate reactants, their complex, or any intermediate that is reached before that rise's top. B3LYP-D4, with estimated thermal terms, judges which minima off the path are so reached. But where such a minimum seemed deep enough to raise the barrier, and its way in lay within about 30 kJ/mol of that top, ωB97M-V at 25 °C settles it for all methods. Every method's barrier is along the path that is lowest by ωB97M-V, which needn't be its own lowest. Rates are Eyring's, with no tunnelling or recrossing. The continuum is that of pure water at 25 °C at every temperature, which is a rough stand-in for a hot or concentrated bath, and its own entropy is counted in the energy. Bringing molecules together costs a gas's entropy here, so a barrier from the separate reactants probably grows too fast with temperature, by roughly 15 kJ/mol in 100 K, and these rates give no reliable activation energy."}, "known_errors": "These calculations missed their check against measurements, in every method. On 31 measured rates of molecules in water, ωB97M-V's barriers are 13 kJ/mol (17%) off on average, which is over a hundredfold in rate. It orders 49 of 53 clearly different pairs of molecules' rates rightly, but its differences are about as far off as the measured ones are large. Against 19 etch rates of Si, Ge and their compounds, each taken as one site's barrier, it's 27 kJ/mol (30%) off, and orders only 16 of 21 clear pairs rightly, so it doesn't predict selectivities. Its 22 activation energies are 30 kJ/mol (51%) too low on average. No molecule tested an oxidation, fluoride's attack on Si, or any bond of Si or Ge but Si–O, and nothing tested HfO₂, ZrO₂, a low-k film or any III–V compound but AlN. For Si–Si and Si–H bonds, ωB97M-V's barriers are 4 kJ/mol (5%) off on average against five etch rates of silicon, in baths with no oxidant. In our oxidations by peroxides, ωB97M-V is on average 14 kJ/mol (about 12% of the barrier) above CCSD(T) at 100 highest saddles whose O–O is over 1.7 Å, by up to 49, but on average level with it at 292 shorter ones. So a barrier with a long O–O is probably too high, and its choice between two mechanisms with unlike O–O lengths is unreliable. The products' complex is the lowest oxidised form that was found, which may lie further steps beyond the last saddle. In our own tests, three new searches in place of the one, with an earlier and less thorough way of following them up, moved 102 barriers by 4 kJ/mol (6%) on average, 13 of them by over 10, and by at most 26. Converging and vibrating the structures again in a triple-zeta basis on every atom moved 21 smaller cases' barriers by 1.2 kJ/mol (1.4%) on average, and by at most 4. The forces leave out the grid's response. Adding it, on a finer grid, moved 34 structures' free energies by 0.3 kJ/mol on average (0.4% of a typical barrier), and by at most 3.", "separate_reactants": {"about": "The zero of every level is the cluster alone at 1 mol/L, and the etchant together with its waters at 1 mol/L, each in the continuum.", "cluster": {"centre": "Si2", "centre's_charge": 0.14, "centre's_neighbours": [{"atoms": "Si2–H8", "group": "H, which leaves", "length_ang": 1.49, "bond_order": 0.96, "charge": -0.1}, {"atoms": "Si2–Ge1", "group": "GeH₃", "length_ang": 2.39, "bond_order": 0.99, "charge": 0.24, "angle_from_the_leaving_atom": 109}, {"atoms": "Si2–Ge3", "group": "GeH₃", "length_ang": 2.391, "bond_order": 0.99, "charge": 0.24, "angle_from_the_leaving_atom": 109}, {"atoms": "Si2–Ge4", "group": "GeH₃", "length_ang": 2.39, "bond_order": 0.99, "charge": 0.24, "angle_from_the_leaving_atom": 109}], "highest_filled_eV": -9.488, "lowest_empty_eV": 1.269}, "etchant_with_its_waters": {"molecules": "H₂O₂ + 3 H₂O", "highest_filled_eV": -10.452}}, "mechanism": "oxidation in several steps", "lowest_path_found": [{"point": "the reactants' complex", "molecules": "Ge₃SiH₁₀ + H₂O₂ + 3 H₂O", "free_energy_at_25_C_kJ_per_mol": {"ωB97M-V": 26.8, "PBE0-D3(BJ)": 25.8, "r²SCAN-D4": 27.2, "LC-ωPBE-D3(BJ)": 25.2, "ωB97M-V in C-PCM": 41.9}, "energy_without_thermal_terms_by_ωB97M-V_kJ_per_mol": -24.7, "centre": "Si2", "centre's_charge": 0.12, "centre's_neighbours": [{"atoms": "Si2–H5", "group": "H, which leaves", "length_ang": 1.487, "bond_order": 0.96, "charge": -0.1}, {"atoms": "Si2–Ge1", "group": "GeH₃", "length_ang": 2.39, "bond_order": 0.99, "charge": 0.25, "angle_from_the_leaving_atom": 109}, {"atoms": "Si2–Ge3", "group": "GeH₃", "length_ang": 2.391, "bond_order": 0.99, "charge": 0.24, "angle_from_the_leaving_atom": 109}, {"atoms": "Si2–Ge4", "group": "GeH₃", "length_ang": 2.392, "bond_order": 0.99, "charge": 0.24, "angle_from_the_leaving_atom": 109}]}, {"point": "saddle 1", "what": "Between the two ends of its descents, Si2–O6 forms, H20 moves from O6 to O9 and H25 moves from O9 to O8.", "unstable_mode_per_cm": "450i", "that_mode_mostly_changes": ["O9–H25", "O8–H25"], "free_energy_at_25_C_kJ_per_mol": {"ωB97M-V": 102.7, "PBE0-D3(BJ)": 96.3, "r²SCAN-D4": 83.2, "LC-ωPBE-D3(BJ)": 107.8, "ωB97M-V in C-PCM": 107.4}, "energy_without_thermal_terms_by_ωB97M-V_kJ_per_mol": 57.3, "note": "By ωB97M-V, with the thermal terms, it lies under a neighbouring minimum, and so is no barrier from that side.", "centre": "Si2", "centre's_charge": 0.4, "centre's_neighbours": [{"atoms": "Si2–H5", "group": "H, which leaves", "length_ang": 1.494, "bond_order": 0.9, "charge": -0.15}, {"atoms": "Si2–Ge1", "group": "GeH₃", "length_ang": 2.408, "bond_order": 0.93, "charge": 0.18, "angle_from_the_leaving_atom": 123}, {"atoms": "Si2–Ge3", "group": "GeH₃", "length_ang": 2.522, "bond_order": 0.77, "charge": 0.03, "angle_from_the_leaving_atom": 91}, {"atoms": "Si2–Ge4", "group": "GeH₃", "length_ang": 2.394, "bond_order": 0.96, "charge": 0.19, "angle_from_the_leaving_atom": 119}, {"atoms": "Si2–O6", "group": "O(O)", "length_ang": 1.979, "bond_order": 0.32, "charge": -0.5, "hydrogen_bonds_accepted": 2, "angle_from_the_leaving_atom": 86}], "other_changing_bonds": [{"atoms": "O6–H20", "length_ang": 1.578, "bond_order": 0.16}, {"atoms": "O8–H25", "length_ang": 1.165, "bond_order": 0.46}, {"atoms": "O9–H25", "length_ang": 1.259, "bond_order": 0.37}]}, {"point": "intermediate 1", "what": "an adduct", "molecules": "Ge₃SiH₁₁O₂⁻ + H₃O⁺ + 2 H₂O", "free_energy_at_25_C_kJ_per_mol": {"ωB97M-V": 106.2, "PBE0-D3(BJ)": 100.7, "r²SCAN-D4": 87.9, "LC-ωPBE-D3(BJ)": 112.5, "ωB97M-V in C-PCM": 111.2}, "energy_without_thermal_terms_by_ωB97M-V_kJ_per_mol": 55.7, "centre": "Si2", "centre's_charge": 0.41, "centre's_neighbours": [{"atoms": "Si2–H5", "group": "H, which leaves", "length_ang": 1.495, "bond_order": 0.9, "charge": -0.15}, {"atoms": "Si2–Ge1", "group": "GeH₃", "length_ang": 2.409, "bond_order": 0.93, "charge": 0.18, "angle_from_the_leaving_atom": 123}, {"atoms": "Si2–Ge3", "group": "GeH₃", "length_ang": 2.528, "bond_order": 0.76, "charge": 0.03, "angle_from_the_leaving_atom": 91}, {"atoms": "Si2–Ge4", "group": "GeH₃", "length_ang": 2.394, "bond_order": 0.96, "charge": 0.19, "angle_from_the_leaving_atom": 118}, {"atoms": "Si2–O6", "group": "O(O)", "length_ang": 1.961, "bond_order": 0.33, "charge": -0.51, "hydrogen_bonds_accepted": 2, "angle_from_the_leaving_atom": 86}]}, {"point": "saddle 2", "what": "Between the two ends of its descents, H5–O6 forms, Si2–H5 breaks and O6–O7 breaks.", "unstable_mode_per_cm": "557i", "that_mode_mostly_changes": ["H5–O6", "O6–O7"], "free_energy_at_25_C_kJ_per_mol": {"ωB97M-V": 146.3, "PBE0-D3(BJ)": 133.0, "r²SCAN-D4": 102.2, "LC-ωPBE-D3(BJ)": 167.3, "ωB97M-V in C-PCM": 150.1}, "energy_without_thermal_terms_by_ωB97M-V_kJ_per_mol": 99.5, "centre": "Si2", "centre's_charge": 0.45, "centre's_neighbours": [{"atoms": "Si2–H5", "group": "H, which leaves", "length_ang": 1.546, "bond_order": 0.7, "charge": -0.11}, {"atoms": "Si2–Ge1", "group": "GeH₃", "length_ang": 2.397, "bond_order": 0.95, "charge": 0.18, "angle_from_the_leaving_atom": 121}, {"atoms": "Si2–Ge3", "group": "GeH₃", "length_ang": 2.481, "bond_order": 0.81, "charge": 0.09, "angle_from_the_leaving_atom": 89}, {"atoms": "Si2–Ge4", "group": "GeH₃", "length_ang": 2.397, "bond_order": 0.95, "charge": 0.19, "angle_from_the_leaving_atom": 123}, {"atoms": "Si2–O6", "group": "O(O)", "length_ang": 1.858, "bond_order": 0.41, "charge": -0.53, "hydrogen_bonds_accepted": 1, "angle_from_the_leaving_atom": 63}], "other_changing_bonds": [{"atoms": "H5–O6", "length_ang": 1.81, "bond_order": 0.16}, {"atoms": "O6–O7", "length_ang": 1.648, "bond_order": 0.75}]}, {"point": "the products' complex", "molecules": "Ge₃SiH₁₀O + 4 H₂O", "free_energy_at_25_C_kJ_per_mol": {"ωB97M-V": -383.9, "PBE0-D3(BJ)": -382.5, "r²SCAN-D4": -384.6, "LC-ωPBE-D3(BJ)": -386.1, "ωB97M-V in C-PCM": -377.9}, "energy_without_thermal_terms_by_ωB97M-V_kJ_per_mol": -442.7, "centre": "Si2", "centre's_charge": 0.62, "centre's_neighbours": [{"atoms": "Si2–H5", "group": "H(O), which leaves", "length_ang": 2.938, "bond_order": 0, "charge": 0.38}, {"atoms": "Si2–Ge1", "group": "GeH₃", "length_ang": 2.399, "bond_order": 0.95, "charge": 0.19}, {"atoms": "Si2–Ge3", "group": "GeH₃", "length_ang": 2.398, "bond_order": 0.94, "charge": 0.2}, {"atoms": "Si2–Ge4", "group": "GeH₃", "length_ang": 2.395, "bond_order": 0.96, "charge": 0.2}, {"atoms": "Si2–O6", "group": "OH", "length_ang": 1.674, "bond_order": 0.75, "charge": -0.89, "hydrogen_bonds_accepted": 0}], "imaginary_modes_counted_as_real_per_cm": ["12i"]}], "barrier": {"at_25_C_kJ_per_mol": {"ωB97M-V": 146.3, "PBE0-D3(BJ)": 133.0, "r²SCAN-D4": 102.2, "LC-ωPBE-D3(BJ)": 167.3, "ωB97M-V in C-PCM": 150.1}, "range_over_the_methods_kJ_per_mol": 65.1, "that_range_as_percent_of_ωB97M-V's_barrier": 45, "by_ωB97M-V_it_runs": "from the separate reactants to saddle 2", "its_parts_by_ωB97M-V_kJ_per_mol": {"energy_in_a_vacuum": 67.3, "the_continuum": 32.2, "zero_point_energy": -5.3, "thermal_enthalpy": 1.8, "minus_T_times_entropy": 50.3}, "the_same_rise_by_the_structures'_B3LYP-D4_kJ_per_mol": 139.3}, "rates": [{"celsius": 25, "barrier_by_ωB97M-V_kJ_per_mol": 146.3, "log10_of_the_rate_per_second_with_1_mol_per_L_of_etchant": {"ωB97M-V": -12.8, "PBE0-D3(BJ)": -10.5, "r²SCAN-D4": -5.1, "LC-ωPBE-D3(BJ)": -16.5, "ωB97M-V in C-PCM": -13.5}, "log10_of_the_dilute_rate_constant_from_the_separate_reactants_by_ωB97M-V_L_per_mol_s": -12.8}, {"celsius": 80, "barrier_by_ωB97M-V_kJ_per_mol": 156.3, "log10_of_the_rate_per_second_with_1_mol_per_L_of_etchant": {"ωB97M-V": -10.3, "PBE0-D3(BJ)": -8.3, "r²SCAN-D4": -3.7, "LC-ωPBE-D3(BJ)": -13.4, "ωB97M-V in C-PCM": -10.8}}], "another_path": {"mechanism": "oxidation in one step", "points": ["the reactants' complex", {"point": "saddle 3", "what": "Between the two ends of its descents, Si2–O6 forms, H5–O6 forms, Si2–H5 breaks and O6–O7 breaks.", "unstable_mode_per_cm": "523i", "that_mode_mostly_changes": ["H5–O6", "O6–O7"], "free_energy_at_25_C_kJ_per_mol": {"ωB97M-V": 151.4, "PBE0-D3(BJ)": 138.9, "r²SCAN-D4": 110.5, "LC-ωPBE-D3(BJ)": 170.9, "ωB97M-V in C-PCM": 159.9}, "energy_without_thermal_terms_by_ωB97M-V_kJ_per_mol": 100.3, "centre": "Si2", "centre's_charge": 0.4, "centre's_neighbours": [{"atoms": "Si2–H5", "group": "H, which leaves", "length_ang": 1.533, "bond_order": 0.73, "charge": -0.09}, {"atoms": "Si2–Ge1", "group": "GeH₃", "length_ang": 2.474, "bond_order": 0.83, "charge": 0.1, "angle_from_the_leaving_atom": 91}, {"atoms": "Si2–Ge3", "group": "GeH₃", "length_ang": 2.393, "bond_order": 0.96, "charge": 0.2, "angle_from_the_leaving_atom": 119}, {"atoms": "Si2–Ge4", "group": "GeH₃", "length_ang": 2.394, "bond_order": 0.95, "charge": 0.19, "angle_from_the_leaving_atom": 123}, {"atoms": "Si2–O6", "group": "O(O)", "length_ang": 1.93, "bond_order": 0.37, "charge": -0.53, "hydrogen_bonds_accepted": 1, "angle_from_the_leaving_atom": 62}], "other_changing_bonds": [{"atoms": "H5–O6", "length_ang": 1.811, "bond_order": 0.14}, {"atoms": "O6–O7", "length_ang": 1.647, "bond_order": 0.75}]}, "the products' complex"], "barrier_at_25_C_kJ_per_mol": {"ωB97M-V": 151.4, "PBE0-D3(BJ)": 138.9, "r²SCAN-D4": 110.5, "LC-ωPBE-D3(BJ)": 170.9, "ωB97M-V in C-PCM": 159.9}}, "rival_saddles": [{"between_the_same_states_as": "saddle 3", "point": "saddle 4", "what": "Between the two ends of its descents, Si2–O6 forms, H5–O6 forms, Si2–H5 breaks, O6–O7 breaks, H20 moves from O6 to O9, H22 moves from O8 to O7, H25 moves from O9 to O10 and H27 moves from O10 to O8.", "unstable_mode_per_cm": "833i", "that_mode_mostly_changes": ["H5–O6", "Si2–H5"], "free_energy_at_25_C_kJ_per_mol": {"ωB97M-V": 175.8, "PBE0-D3(BJ)": 136.3, "r²SCAN-D4": 95.8, "LC-ωPBE-D3(BJ)": 198.5, "ωB97M-V in C-PCM": 184.9}, "energy_without_thermal_terms_by_ωB97M-V_kJ_per_mol": 132.6, "centre": "Si2", "centre's_charge": 0.17, "centre's_neighbours": [{"atoms": "Si2–H5", "group": "H, which leaves", "length_ang": 1.631, "bond_order": 0.56, "charge": 0.05}, {"atoms": "Si2–Ge1", "group": "GeH₃", "length_ang": 2.392, "bond_order": 0.99, "charge": 0.26, "angle_from_the_leaving_atom": 105}, {"atoms": "Si2–Ge3", "group": "GeH₃", "length_ang": 2.395, "bond_order": 0.98, "charge": 0.28, "angle_from_the_leaving_atom": 102}, {"atoms": "Si2–Ge4", "group": "GeH₃", "length_ang": 2.392, "bond_order": 0.99, "charge": 0.27, "angle_from_the_leaving_atom": 106}, {"atoms": "Si2–O6", "group": "OH(O)", "length_ang": 2.874, "bond_order": 0.13, "charge": -0.48, "hydrogen_bonds_accepted": 0, "angle_from_the_leaving_atom": 9}], "other_changing_bonds": [{"atoms": "H5–O6", "length_ang": 1.286, "bond_order": 0.36}, {"atoms": "O6–O7", "length_ang": 1.823, "bond_order": 0.58}]}], "net_reaction": {"about": "That bond's reaction with the neutral reagent, between separate molecules in the continuum with no explicit water, each at 1 mol/L but for water, which is pure. The path's own products may differ from these, as by taking up water. Against eight measured equilibria, ωB97M-V's net reactions are 28 kJ/mol (109%) too favourable for the four in which HF replaces a borate's OH, and 6 (47%) off on average for the rest.", "smiles": "OO + [GeH3][SiH]([GeH3])[GeH3] >> O + O[Si]([GeH3])([GeH3])[GeH3]", "free_energy_at_25_C_kJ_per_mol": {"ωB97M-V": -396.9, "PBE0-D3(BJ)": -390.2, "r²SCAN-D4": -393.1, "LC-ωPBE-D3(BJ)": -397.0, "CCSD(T)": -407.9, "ωB97M-V in C-PCM": -394.5}, "energy_without_thermal_terms_by_ωB97M-V_kJ_per_mol": -412.3}, "starts_in_the_search": 12066, "series": ["Si–H, with H or GeH₃ on the centre, in which what changes is the number of GeH₃ groups on the centre", "Si–H, with OH or GeH₃ on the centre, in which what changes is the number of GeH₃ groups on the centre", "Si–H, with F or GeH₃ on the centre, in which what changes is the number of GeH₃ groups on the centre", "Si–H, with SiH₃ or GeH₃ on the centre, in which what changes is the number of GeH₃ groups on the centre", "M–H with three M′H₃ groups, in which what changes is the elements M and M′", "Si(GeH₃)₃–H with each etchant"], "structures_ang": {"the separate cluster": ["Ge -1.909 -0.690 0.993", "Si -0.333 0.466 -0.381", "Ge 1.278 1.575 0.994", "Ge 0.770 -1.084 -1.828", "H -2.629 0.277 1.957", "H -1.181 -1.755 1.840", "H -2.979 -1.405 0.141", "H -1.051 1.481 -1.202", "H 0.602 2.580 1.951", "H 2.040 0.540 1.848", "H 2.310 2.343 0.141", "H 1.814 -0.373 -2.716", "H 1.503 -2.151 -0.988", "H -0.236 -1.806 -2.750"], "the reactants' complex": ["Ge -1.457 -2.948 1.772", "Si -0.910 -1.058 0.414", "Ge -0.801 -1.701 -1.886", "Ge -2.552 0.660 0.683", "H 0.416 -0.530 0.829", "O 2.761 1.209 1.670", "O 3.587 1.634 0.565", "O 0.408 2.061 -1.448", "O 0.625 2.766 1.180", "O 2.473 0.184 -1.484", "H -2.830 -3.515 1.356", "H -0.408 -4.070 1.617", "H -1.530 -2.564 3.265", "H -0.783 -0.462 -2.807", "H 0.468 -2.532 -2.174", "H -2.029 -2.556 -2.263", "H -2.521 1.647 -0.504", "H -2.304 1.465 1.978", "H -3.967 0.051 0.759", "H 1.951 1.785 1.564", "H -0.165 2.487 1.669", "H 3.251 1.077 -0.182", "H 1.071 1.339 -1.532", "H -0.436 1.661 -1.708", "H 0.448 2.518 0.236", "H 2.247 -0.734 -1.263", "H 2.985 0.126 -2.307"], "saddle 1": ["Ge -1.220 0.244 -1.559", "Si 0.440 1.346 -0.206", "Ge 0.652 3.273 -1.820", "Ge 2.724 0.683 -0.478", "H 0.095 2.278 0.909", "O 0.089 -0.108 1.092", "O 0.804 0.082 2.345", "O -1.638 -3.342 1.218", "O 0.566 -2.596 0.555", "O -2.359 -0.954 1.850", "H -0.799 0.336 -3.045", "H -2.580 0.976 -1.443", "H -1.492 -1.248 -1.257", "H 1.577 4.430 -1.315", "H -0.687 4.021 -2.135", "H 1.217 2.970 -3.246", "H 2.995 0.358 -1.967", "H 3.148 -0.562 0.338", "H 3.703 1.823 -0.105", "H 0.457 -1.594 0.709", "H 0.330 0.832 2.748", "H -2.039 -2.443 1.507", "H -1.590 -3.907 2.008", "H 0.702 -2.714 -0.399", "H -0.560 -3.056 0.881", "H -3.032 -0.592 1.253", "H -1.500 -0.537 1.562"], "intermediate 1": ["Ge -1.259 0.282 -1.535", "Si 0.417 1.352 -0.175", "Ge 0.586 3.326 -1.744", "Ge 2.702 0.723 -0.517", "H 0.095 2.264 0.965", "O 0.099 -0.124 1.076", "O 0.833 0.033 2.323", "O -1.609 -3.368 1.232", "O 0.638 -2.649 0.428", "O -2.268 -1.043 1.868", "H -0.845 0.395 -3.022", "H -2.612 1.024 -1.402", "H -1.544 -1.212 -1.256", "H 1.509 4.478 -1.220", "H -0.764 4.074 -2.015", "H 1.130 3.075 -3.188", "H 2.933 0.410 -2.016", "H 3.172 -0.519 0.278", "H 3.675 1.876 -0.168", "H 0.520 -1.669 0.606", "H 0.395 0.803 2.732", "H -1.976 -2.420 1.535", "H -1.526 -3.932 2.022", "H 0.731 -2.732 -0.534", "H -0.632 -3.158 0.866", "H -2.974 -0.696 1.300", "H -1.426 -0.593 1.560"], "saddle 2": ["Ge -2.382 0.170 0.199", "Si -0.222 -0.275 1.138", "Ge -0.940 -0.498 3.502", "Ge 0.538 -2.529 0.836", "H 0.721 0.878 1.550", "O 0.777 0.506 -0.220", "O 0.639 -0.064 -1.760", "O -0.143 3.152 -0.639", "O 0.416 2.124 -3.090", "O 2.932 -1.232 -2.023", "H -3.458 -0.788 0.764", "H -2.840 1.609 0.545", "H -2.423 0.053 -1.343", "H 0.230 -0.831 4.476", "H -1.562 0.810 4.076", "H -2.008 -1.599 3.769", "H -0.496 -3.534 1.396", "H 1.859 -2.773 1.606", "H 0.805 -2.915 -0.639", "H -0.327 2.084 -3.712", "H 1.562 -0.478 -1.891", "H 0.187 2.264 -0.371", "H -1.083 3.142 -0.400", "H 0.106 2.685 -2.335", "H 0.577 0.793 -2.326", "H 2.867 -2.028 -1.469", "H 3.667 -0.724 -1.642"], "the products' complex": ["Ge -1.318 0.042 -1.849", "Si 0.829 -0.469 -0.909", "Ge 2.485 -0.368 -2.641", "Ge 0.773 -2.671 0.030", "H 1.013 0.039 1.979", "O 1.225 0.595 0.321", "O -0.016 2.928 0.289", "O 0.731 -0.279 2.871", "O -1.921 -0.440 2.174", "O -2.369 2.135 1.374", "H -1.563 -0.866 -3.074", "H -1.402 1.509 -2.322", "H -2.461 -0.204 -0.842", "H 2.557 1.043 -3.265", "H 3.890 -0.713 -2.096", "H 2.154 -1.370 -3.768", "H 2.005 -2.926 0.925", "H 0.773 -3.725 -1.098", "H -0.492 -2.891 0.887", "H 0.800 1.504 0.292", "H -0.204 3.191 -0.625", "H 1.167 -1.138 2.979", "H -0.975 -0.456 2.462", "H -1.943 -0.994 1.377", "H -2.230 1.203 1.683", "H -0.900 2.685 0.675", "H -2.606 2.635 2.169"], "saddle 3": ["Ge 1.292 -0.469 3.252", "Si 0.018 -0.011 1.182", "Ge -1.798 -1.505 1.625", "Ge 1.680 -0.780 -0.359", "H -0.125 1.465 1.571", "O -0.878 1.173 -0.050", "O -1.529 0.811 -1.519", "O -1.672 -1.744 -1.958", "O 1.005 3.088 -0.892", "O 0.277 1.722 -3.111", "H 0.563 0.016 4.539", "H 1.594 -1.975 3.501", "H 2.682 0.231 3.294", "H -2.313 -1.322 3.073", "H -1.331 -2.974 1.501", "H -3.012 -1.322 0.685", "H 2.825 0.255 -0.465", "H 1.161 -1.026 -1.794", "H 2.313 -2.102 0.136", "H -0.818 1.146 -2.183", "H -2.347 -2.176 -1.408", "H -1.551 -0.205 -1.600", "H -0.844 -2.207 -1.749", "H 0.351 2.474 -0.482", "H 1.862 2.809 -0.534", "H -0.099 2.290 -3.801", "H 0.694 2.335 -2.454"], "saddle 4": ["Ge 1.823 0.731 -1.299", "Si -0.151 1.700 -0.357", "Ge 0.250 3.713 0.876", "Ge -1.998 1.822 -1.871", "H -0.614 0.670 0.820", "O -0.838 -0.433 1.441", "O -1.153 -1.928 2.435", "O 1.308 -2.890 1.956", "O -1.269 -1.900 -0.730", "O 1.166 -3.111 -0.753", "H 2.590 1.811 -2.089", "H 1.457 -0.421 -2.253", "H 2.729 0.192 -0.176", "H -1.031 4.150 1.611", "H 0.675 4.822 -0.106", "H 1.377 3.488 1.902", "H -2.191 0.470 -2.584", "H -1.712 2.907 -2.929", "H -3.288 2.186 -1.112", "H -1.031 -0.970 0.606", "H -1.195 -1.451 3.281", "H 0.397 -2.559 2.197", "H 1.400 -3.739 2.413", "H -1.408 -1.376 -1.533", "H -0.391 -2.347 -0.850", "H 1.806 -2.485 -1.126", "H 1.291 -3.053 0.230"]}, "run_times": ["search by a learned potential (OrbMol-v2) plus a model of solvation, 2 runs (27 atoms): 383 to 714 s each on 32 vCPUs (AMD EPYC).", "convergence of saddles, with the descents to their ends, by B3LYP-D4 in C-PCM water, in PySCF, 4 runs (27 atoms): 782 to 1,410 s each on 8 vCPUs (AMD EPYC, Intel Xeon).", "relaxation of the lowest candidates by B3LYP-D4 in C-PCM water, in PySCF, 5 runs (15 to 27 atoms): 36 to 693 s each on 8 vCPUs (AMD EPYC, Intel Xeon).", "vibrations by B3LYP-D4 in C-PCM water, in PySCF, 7 runs (27 atoms): 584 to 830 s each on 32 vCPUs (AMD EPYC, Intel Xeon).", "def2-TZVPD single points in PySCF, in four functionals in SMD water, and in ωB97M-V also in C-PCM and a vacuum, 13 runs (3 to 27 atoms): 18 to 1,657 s each on 4 vCPUs (AMD EPYC, Intel Xeon).", "search by a learned potential (OrbMol-v2) plus a model of solvation, 4 runs (13 to 15 atoms): 23 to 167 s each on 16 vCPUs (AMD EPYC, Intel Xeon).", "relaxation of the lowest candidates by B3LYP-D4 in C-PCM water, in PySCF, 4 runs (3 to 14 atoms): 17 to 132 s each on 4 vCPUs (AMD EPYC).", "vibrations by B3LYP-D4 in C-PCM water, in PySCF, 2 runs (14 to 15 atoms): 179 to 199 s each on 16 vCPUs (AMD EPYC, Intel Xeon).", "vibrations by B3LYP-D4 in C-PCM water, in PySCF, 3 runs (3 to 13 atoms): 7 to 184 s each on 4 vCPUs (AMD EPYC, Intel Xeon).", "search by a learned potential (OrbMol-v2) plus a model of solvation, 2 runs (3 to 4 atoms): 10 to 60 s each on 4 vCPUs (AMD EPYC)."]}